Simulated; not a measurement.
{"material": "amorphous Sn₅₀Ga₂₉In₂₁ oxide", "family": "amorphous oxide semiconductors", "design": {"base": "Sn", "second": "In", "second_percent": 21, "third": "Ga", "third_percent": 29, "fourth": null, "fourth_percent": 0}, "nominal_atomic_percent": {"Ga": 10.55, "In": 7.64, "O": 63.64, "Sn": 18.18}, "method": "The learned potential PET-MAD-S 1.6 cooled 6 melts of about 99 atoms (starting temperature 3300 to 4000 K) at 73 to 88 K/ps, with its pressure corrected to DFT's, to 45% of their starting temperature, and then to 300 K in a few ps. r²SCAN+rVV10 then relaxed each glass's atoms and volume at 0 K. Springs kept the hot anions from pairing. So fast a quench leaves more disorder than a real glass has, and the composition may really crystallise or unmix. VASP then calculated the cells in r²SCAN+rVV10 at one k-point, without spin. A cell counts as relaxed if no force is over 0.15 eV/Å. A learned potential proposes how the ions follow a strain or a field, and directions in which it slides are pinned. That can leave one cell's modulus a fifth too high. The moduli are Voigt's averages, an upper bound. Neighbours are counted within 1.32 times the cation's usual distance to its three nearest anions, and their means are over the cations. The mean bond length averages each kind of bond's median. The formation energy is from the elements' crystals and molecules, whose runs had their own cutoff and k-meshes, with no correction. The electrons' responses are plain r²SCAN's. ε∞ is from our DFT code, by perturbation theory on a 3×3×3 mesh, with the cells as VASP had relaxed them. The ions' part of κ is VASP's, with Born charges from a finite field at one k-point. The spectrum is VASP's, of independent electrons on a 3×3×3 mesh, with the empty bands raised by HSE06's shift. Tauc's line is fitted where α is 30,000 to 200,000 per cm, and no gap is given where it ends well below the cells' lowest transitions. The index is at 633 nm, from our DFT code's ε∞, with that spectrum's dispersion.", "check_against_measurements": {"summary": "Against measurements on dense films and bulk glasses of oxides and oxynitrides, this method's mean error, and its root-mean-square error in a change, were: density 1% low and 5% (45 cases); Young's modulus 18% low and 21% (29 cases); index 1% high and 3% (34 cases); dielectric constant κ 3% low and 37% (76 cases); Tauc gap 13% low and 23% (31 cases, and 1 with no value). Over amorphous materials of all sorts, they were 1% high and 2% for 50 bond lengths, and 1% high and 13% for 53 coordination numbers. No formation energy or thermal conductivity was compared. Those cases had ε∞ from VASP's finite field at one k-point, so the index and κ with our DFT code's ε∞ haven't been compared with measurements.", "properties": {"density": {"bar": "met", "least_change_taken_as_resolved": "12%"}, "Young's modulus": {"bar": "missed, with an error in a change of 21% (23% among films), against a bar of 11% and 64% for predicting no change", "least_change_taken_as_resolved": "26%"}, "refractive index": {"bar": "missed, with an error in a change of 4.1% among films, against a bar of 3.5% and 19% for predicting no change", "least_change_taken_as_resolved": "7%"}, "dielectric constant κ": {"bar": "missed, with an error in a change of 37% (45% among films), against a bar of 15% and 90% for predicting no change", "least_change_taken_as_resolved": "57%"}, "mean bond length": {"bar": "missed, with an error in a change of 2.7% among films, against a bar of 2% and 22% for predicting no change", "least_change_taken_as_resolved": "4%"}, "mean coordination number": {"bar": "missed, with an error in a change of 13% (15% among films), against a bar of 10% and 69% for predicting no change", "least_change_taken_as_resolved": "17%"}}}, "density_g_per_cm3": {"mean": 6.316, "standard_error": 0.064, "cells": 6}, "youngs_modulus_gpa": {"mean": 125.959, "standard_error": 5.794, "cells": 6}, "refractive_index": {"mean": 2.1, "standard_error": 0.01, "cells": 4}, "static_dielectric_constant": {"mean": 14.026, "standard_error": 0.314, "cells": 4}, "mean_coordination": {"mean": 5.454, "standard_error": 0.039, "cells": 6}, "mean_bond_length_angstrom": {"mean": 2.045, "standard_error": 0.004, "cells": 6}, "formation_energy_ev_per_atom": {"mean": -1.825, "standard_error": 0.007, "cells": 6}, "reuss_lower_bound_on_youngs_modulus_gpa": 118.845, "neighbours": {"Ga": {"O": {"number": 4.651, "median_distance_angstrom": 1.898}}, "In": {"O": {"number": 5.644, "median_distance_angstrom": 2.157}}, "O": {"Ga": {"number": 0.775, "median_distance_angstrom": 1.898}, "In": {"number": 0.672, "median_distance_angstrom": 2.157}, "Sn": {"number": 1.669, "median_distance_angstrom": 2.068}}, "Sn": {"O": {"number": 5.843, "median_distance_angstrom": 2.068}}}, "notes_on_the_results": {"remarks": ["HSE06's highest filled and lowest empty levels at Γ, which may be a defect's, lie 2.32, 2.63, 2.41, 2.48 eV apart in the cells. It puts the six levels on each side of the gap 1.13 eV further apart, on average, than r²SCAN does.", "No Tauc gap is given, since the fitted line ends below the cells' lowest transitions.", "The cells' own indices are 2.129, 2.083, 2.100, 2.089, and those cells' mean density is 6.407 g/cm³."]}, "run_times": ["r²SCAN response to a field in our DFT code, 4 runs (99 atoms): 26 to 33 s each on one H100."]}